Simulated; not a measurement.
{"formula": "MgHf2Zn3", "space_group": "P4/mmm", "property": "surface energy and work function", "of": {"face": "(1 0 0)", "termination": "half a plane of Zn, with MgHf2 at 1.53 Å beneath it as cut"}, "method": {"name": "r²SCAN on a slab", "program": "dft", "known_error": "In our r²SCAN tests, work functions were 0.2 eV too low on average and up to 0.7 (37 faces of 16 crystals), and five elements' mean surface energies within 21% of measurement; compounds' are untested."}, "notes": ["The surface stress is rough: in our test on one face of a metal, it went from 0.8 to 1.9 N/m with the mesh and the thickness.", "The cut leaves half of one plane on each side, and a face that ends in a whole plane can have very different values.", "The slab is bare and stoichiometric. A learned potential (PET-OMat) chose its cut and starting positions, from which r²SCAN relaxed it. A reconstruction may have been missed, and no other thickness was tried.", "The values leave out spin–orbit coupling."], "values": {"surface_energy_J_per_m2": 1.69, "work_function_eV": 3.97, "tensile_surface_stress_averaged_over_directions_N_per_m": 1.5, "outer_atoms_move_out_from_slab_middle_A": {"Zn": {"least": -0.12, "greatest": 0.05}}}, "structure": {"cell": {"a": 3.06, "c": 11.201}, "sites": [["Mg", "1a", 0, 0, 0], ["Hf", "2g", 0, 0, 0.3301], ["Zn", "1d", 0.5, 0.5, 0.5], ["Zn", "2h", 0.5, 0.5, 0.161]], "relaxed_in": "r²SCAN", "starting_structure": "a calculated one from the Alexandria database", "slab": {"atoms": 60, "thickness_A": 15.3, "surface_cell": {"a": 3.06, "b": 22.4, "gamma": 90.0}}}, "ground_state": {"method": "r²SCAN", "program": "dft", "energy_above_hull_meV_per_atom": 57, "magnetic_order": "none"}, "notes_on_the_results": {"notes": ["The cut breaks 23.3 Hf–Zn (2.88 Å), 11.7 Mg–Zn (2.82 Å), 8.8 Zn–Zn (3.06 Å), 5.8 Hf–Hf (3.06 Å) and 2.9 Mg–Mg (3.06 Å) bonds per nm², for the two new faces together.", "Another cut of this face gives 1.72 J/m², as the mean of its two sides."]}, "run_times": {"this_property": ["The learned potential PET-OMat, first guess at the structure, which DFT may not use (6 atoms): 15 s on 4 vCPUs (AMD EPYC).", "The learned potential PET-OMat, screening and relaxations of candidate slabs, 3 runs (at most 112 atoms): from 55 s (1 face) to 3.6 min (14 faces) on 16 vCPUs, summing to 5.6 min.", "r²SCAN relaxation in a fixed cell (6 atoms, 144 k-points, cell with vacuum, 4 steps): 23 s on 4 vCPUs (Intel Xeon).", "r²SCAN relaxation in a fixed cell, 5 runs (cell with vacuum): from 53 s (30 atoms, 48 k-points, 5 steps) to 77 s (60 atoms, 24 k-points, 5 steps) on 16 vCPUs (AMD EPYC), summing to 5.2 min.", "r²SCAN single point, 4 runs (6 atoms): from 40 s (1,944 k-points) to 93 s (1,980 k-points) on 4 vCPUs (Intel Xeon), summing to 3.9 min.", "r²SCAN single point, 6 runs: from 21 s (12 atoms, 1,188 k-points) to 72 s (30 atoms, 90 k-points, cell with vacuum) on 16 vCPUs, summing to 5.4 min.", "Together these used 4.6 vCPU-hours.", "These runs were for 6 cuts of its faces together."]}}